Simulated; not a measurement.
{"formula": "BaMn2Bi2", "space_group": "I4/mmm", "property": "electronic permittivity and Born charges", "method": {"name": "HSE06 perturbation theory, with the ions held, on the structure from r²SCAN+rVV10, in its magnetic order", "program": "dft", "known_error": "In our tests of HSE06 on 15 magnetic insulators, beside four in which it gave no value or didn't finish, the electronic permittivity was typically 6% from the measured one, and no crystal's mean error was much over 10%, except in two compounds of Eu, whose values were 20 and 51% too high."}, "notes": ["The indices and the reflectance, at normal incidence, hold well below the gap and above the vibrations, and the polarisability is by Clausius and Mossotti's relation. A single permittivity is a mean over directions, and the single index and the reflectance follow from the mean electronic permittivity. The principal indices are listed lowest first, and the birefringence is their spread.", "Tensors have x along a and y in the plane of a and b, and a Born tensor is that of the atom at its site's listed position, with a row for each direction of the field.", "The structure's stability wasn't tested in HSE06.", "The remaining notes are on the crystal's structure and ground state.", "The ground state's two gaps alone don't show whether spin–orbit coupling has inverted the bands.", "Without spin–orbit coupling, the gap in r²SCAN+rVV10 of a compound of Pb, Bi or Po can be far wider than the real one, as it is in PbTe and Bi₂Te₃.", "With spin–orbit coupling a gap in r²SCAN+rVV10 is usually too narrow, unless the bands are inverted, so it needn't be nearer the real one than the gap without.", "r²SCAN+rVV10 can choose the wrong magnetic order, or give one to a crystal that really has none."], "caution": "Some of these results are doubtful; see the notes after them.", "values": {"electronic_permittivity": 13.1, "refractive_index": 3.61, "principal_refractive_indices": [3.543, 3.543, 3.75], "birefringence": 0.207, "reflectance_below_the_gap": 0.321, "electronic_polarisability_Å3_per_formula_unit": 28.0, "electronic_permittivity_tensor": [[12.6, 0, 0], [0, 12.6, 0], [0, 0, 14.1]], "born_charges_e": [{"site": "Ba", "mean": 3.48, "tensor": [[3.13, 0, 0], [0, 3.13, 0], [0, 0, 4.18]]}, {"site": "Mn", "mean": 1.09, "tensor": [[1.44, 0, 0], [0, 1.44, 0], [0, 0, 0.37]]}, {"site": "Bi", "mean": -2.83, "tensor": [[-3.01, 0, 0], [0, -3.01, 0], [0, 0, -2.46]]}]}, "structure": {"cell": {"a": 4.479, "c": 14.611}, "sites": [["Ba", "2a", 0, 0, 0], ["Mn", "4d", 0, 0.5, 0.25], ["Bi", "4e", 0, 0, 0.3679]], "relaxed_in": "r²SCAN+rVV10", "starting_structure": "a calculated one from the Materials Project"}, "ground_state": {"method": "r²SCAN+rVV10", "program": "dft", "energy_above_hull_meV_per_atom": 0, "magnetic_order": "antiferromagnetic"}, "notes_on_the_results": {"notes": ["Where the gap without exact exchange is narrow or closed, as it is here, HSE06's electronic permittivity can be far off.", "Spin–orbit coupling more than halves the gap in r²SCAN+rVV10, so these values, which leave it out, may be far off."]}, "run_times": {"this_property": ["HSE06 single point (5 atoms, 75 k-points, spin-polarised): 39 s on 16 vCPUs (Intel Xeon).", "HSE06 DFPT permittivity and Born charges with their ground state (5 atoms, 75 k-points, 1,008-point k-mesh for the field's response in a reduced basis, 2,560-point k-mesh for the sum of the electric susceptibility, 3×3×3 k-mesh for the exact exchange in that response, spin-polarised): 34 min on 32 vCPUs (Intel Xeon).", "Together these used 18 vCPU-hours."]}}